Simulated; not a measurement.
{"formula": "YInTeS", "space_group": "R3m", "property": "Pockels effect", "method": {"name": "r²SCAN perturbation theory for χ⁽²⁾, the Raman tensors and the Born charges, and r²SCAN+rVV10 finite displacements for the vibrations at Γ, in a clamped cell at 0 K and at low optical frequency", "program": "The DFT code, with our own scripts for combining those by Veithen, Gonze and Ghosez's formula", "known_error": "In our tests on three crystals whose gaps in r²SCAN are under 1.5 eV, CdSe's r was 0.9 times the measured one, GaAs's 1.4 times, and CuCl's had the wrong sign."}, "notes": ["r is in Voigt's notation, with x along a and z along c. Symmetry gives the entries that aren't listed, and all change sign in the inverted crystal.", "Each largest value is over all polarisations of the light and directions of the field. The field's sense, which isn't given, is the one that makes r positive, and its parts' signs follow that.", "A field E changes the refractive index n by −n³rE/2.", "The values leave out spin–orbit coupling.", "The remaining notes are on the crystal's structure and ground state.", "Without spin–orbit coupling, a narrow gap in r²SCAN+rVV10 of a compound of Sb, Te, Hg or Tl can be too wide as well as too narrow."], "structure": {"cell": {"a": 4.193, "c": 23.434}, "sites": [["Y", "3a", 0, 0, 0], ["In", "3a", 0, 0, 0.1602], ["Te", "3a", 0, 0, 0.5811], ["S", "3a", 0, 0, 0.3842]], "relaxed_in": "r²SCAN+rVV10", "starting_structure": "a calculated one from the Alexandria database"}, "values": {"largest_r_pm_per_V": 6.28, "largest_n3r_pm_per_V": 166, "largest_n3r_over_the_permittivity_along_the_field_pm_per_V": 8.21, "of_the_largest_r": {"light_polarised": "along a", "field": "at θ = 86° from z and φ = 90° from x", "electrons_part_pm_per_V": 1.31, "ions_part_pm_per_V": 4.97, "clamped_permittivity_along_the_field": 20.2, "vibrations_that_give_most": [{"frequency_cm-1": 57, "part_pm_per_V": 2.42, "kinetic_energy": "65% on In and 22% on Y"}, {"frequency_cm-1": 231, "part_pm_per_V": 1.48, "kinetic_energy": "77% on S and 22% on Y"}, {"frequency_cm-1": 102, "part_pm_per_V": 1.08, "kinetic_energy": "59% on Te and 31% on Y"}]}, "r_pm_per_V": {"r22": -6.26, "r33": 4.05, "r13": 0.43, "r51": -0.02}, "electrons_parts_pm_per_V": {"r22": -1.27, "r33": -1.53, "r13": 0.63, "r51": 0.55}, "ions_parts_pm_per_V": {"r22": -4.99, "r33": 5.58, "r13": -0.2, "r51": -0.57}, "refractive_indices_for_light_polarised": {"across c": 2.977, "along c": 3.197}}, "ground_state": {"method": "r²SCAN+rVV10", "program": "dft", "energy_above_hull_meV_per_atom": 113, "magnetic_order": "none"}, "notes_on_the_results": {"notes": ["The electrons' response keeps r²SCAN's own gap, which is about 1.1 eV on its k-mesh, though a mesh can miss the band edges. The cell is clamped, as above its acoustic resonances, so the part that a piezoelectric strain adds is left out.", "The product n³r is largest for about the same light and field as r.", "The ratio of n³r to the clamped permittivity along the field is largest for about the same light and field as r."]}, "run_times": {"this_property": ["r²SCAN DFPT Raman tensors and χ⁽²⁾ with their ground state (4 atoms, 6×6×6 k-mesh, 10×10×10 k-mesh for the density and further k-points of its own for the field's response): 2.1 min on 16 vCPUs (Intel Xeon).", "r²SCAN+rVV10 finite-difference Γ-point phonons with their ground state (4 atoms, 196 k-points): 19 s on 16 vCPUs (Intel Xeon).", "r²SCAN DFPT permittivity and Born charges with their ground state (4 atoms, 196 k-points, further k-points of its own for the field's response): 49 s on 4 vCPUs (Intel Xeon).", "Together these used 42 vCPU-minutes."]}}